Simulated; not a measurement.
{"material": "amorphous Ga₁O₁.₂₉N₀.₁₄ on InAs", "family": "amorphous insulators on silicon, germanium and other cubic channels", "design": {"channel": "InAs", "host": "Ga", "guest": null, "share": 0.3, "nitrogen": 0.1}, "what": "one periodic stack of amorphous Ga₁O₁.₂₉N₀.₁₄ and InAs(001), with two interfaces", "formula": "Ga76In48As40N12O108", "method": "A stack is periodic, with two abrupt interfaces on InAs(001), and has no native oxide, interlayer, hydrogen or fixed charge. Both of the channel's faces end in In. The insulator has just enough extra anions to take the electrons of the faces' cut bonds. The insulator was melted and quenched between the faces by the learned potential PET-MAD, with every mass set to 25 u, under restraints that keep the channel whole, its back bonds free of anions, the anions apart and the film unpolarised. Then r²SCAN relaxed it for up to about eight steps at one k-point, with the channel's inner planes held, and lined up the two sides by the potentials at their atoms. The insulator's edges are medians over 6 cells of the glass alone, which PET-MAD quenched and r²SCAN relaxed. They are from PBE0 with 1/ε∞ of exact exchange, in one snapshot of PET-MAD's zero-point and 300 K vibrations. The channel's edges are HSE06's at r²SCAN's lattice, with the valence edge raised as spin–orbit coupling raises r²SCAN's. The code is our DFT code, but for the channel's lattice and spin–orbit shift and the glass's ε∞, which are VASP's.", "check_against_measurements": {"summary": "This method failed its check, against internal photoemission from one group on 12 channels and photoemission from seven groups on silicon. Between channels, a change in the insulator's conduction edge over the channel's valence edge was 0.68 eV off (root mean square), where 0.5 was allowed and predicting no change gives 0.70. A change of insulator was 0.69 eV off for electrons, against 0.64, and 0.87 for holes, against 0.92. Without silica, both were about twice as far off as predicting no change. Against internal photoemission, the conduction edges of insulators other than silica lay 0.5 eV too low on silicon, on average, and 0.5 eV too high on germanium. Barriers for holes were 0.7 eV too high on average, and Al₂O₃'s and HfO₂'s on silicon 0.9 to 2.3 eV too high. Nine of the alloy channels weren't compared, SiGe among them. The channel's gap, which the barrier for electrons subtracts, is unchecked, as are the density, the permittivity and the bonds.", "properties": {}}, "caveats": ["The potential feels no long-range field, and it sets where the ions near the interface end up, and so the interface's dipole. Melting eight pairs again in r²SCAN moved their mean barriers by up to 0.7 eV, and the standard errors leave that out.", "A stack has a gap if r²SCAN gives it over 0.3 eV at its one k-point. The others are averaged in, and the mean is unsound if they are the majority.", "By our own rule, a cell is partly crystallised if its cations' strongest Bragg peak is over half a perfect crystal's. Glassy ones have 0.15 to 0.4 of it, and some lie between.", "The hybrid's gaps of these glasses can miss those of real films by about 2 eV either way. Silica's is 9.9 eV against a measured 8.9 (Afanas'ev and Stesmans, 2000)."], "this_stack": {"electron_barrier_ev": 1.013, "hole_barrier_ev": 3.037, "r2scan_gap_at_one_k_point_ev": 1.093}, "mean_of_all_stacks": {"electron_barrier_ev": 1.185, "hole_barrier_ev": 2.867, "percent_with_a_gap": 100.0}, "partly_crystallised": false, "strongest_bragg_peak_of_the_cations": 0.225, "mean_atom_of_the_channel_faces": {"bonds_to_insulator_anions": 2.375, "bonds_to_insulator_cations": 0.438, "bonds_along_the_face": 0.0, "share_with_under_four_bonds": 0.0}, "largest_force_left_ev_angstrom": 0.087, "quench_ps": 14.1, "structure_from_learned_potential": {"lattice_angstrom": [[12.219, 0.0, 0.0], [0.0, 12.219, 0.0], [0.0, 0.0, 33.585]], "sites_fractional": [["In", 0.9405, 0.9868, 0.4665], ["In", 0.2805, 0.2335, 0.4603], ["In", 0.0081, 0.464, 0.4472], ["In", 0.2556, 0.7992, 0.4572], ["In", 0.494, 0.9715, 0.4426], ["In", 0.7513, 0.2872, 0.4604], ["In", 0.5154, 0.558, 0.4464], ["In", 0.7624, 0.727, 0.4493], ["As", 0.1498, 0.355, 0.4078], ["As", 0.3824, 0.1201, 0.4048], ["As", 0.1046, 0.8953, 0.4158], ["As", 0.3597, 0.6509, 0.4062], ["As", 0.6199, 0.3918, 0.4111], ["As", 0.8619, 0.1358, 0.415], ["As", 0.6435, 0.8642, 0.4053], ["As", 0.8935, 0.6117, 0.4058], ["In", 0.0014, 0.2461, 0.3656], ["In", 0.2437, 0.0002, 0.3643], ["In", 0.0072, 0.7558, 0.3645], ["In", 0.253, 0.5022, 0.3637], ["In", 0.5048, 0.2557, 0.3637], ["In", 0.7564, 0.0074, 0.3636], ["In", 0.5017, 0.7528, 0.3615], ["In", 0.7516, 0.5001, 0.3627], ["As", 0.125, 0.125, 0.3183], ["As", 0.375, 0.375, 0.3183], ["As", 0.125, 0.625, 0.3183], ["As", 0.375, 0.875, 0.3183], ["As", 0.625, 0.125, 0.3183], ["As", 0.875, 0.375, 0.3183], ["As", 0.625, 0.625, 0.3183], ["As", 0.875, 0.875, 0.3183], ["In", 0.0, 0.0, 0.2729], ["In", 0.25, 0.25, 0.2729], ["In", 0.0, 0.5, 0.2729], ["In", 0.25, 0.75, 0.2729], ["In", 0.5, 0.0, 0.2729], ["In", 0.75, 0.25, 0.2729], ["In", 0.5, 0.5, 0.2729], ["In", 0.75, 0.75, 0.2729], ["As", 0.125, 0.375, 0.2274], ["As", 0.375, 0.125, 0.2274], ["As", 0.125, 0.875, 0.2274], ["As", 0.375, 0.625, 0.2274], ["As", 0.625, 0.375, 0.2274], ["As", 0.875, 0.125, 0.2274], ["As", 0.625, 0.875, 0.2274], ["As", 0.875, 0.625, 0.2274], ["In", 0.0, 0.25, 0.1819], ["In", 0.25, 0.0, 0.1819], ["In", 0.0, 0.75, 0.1819], ["In", 0.25, 0.5, 0.1819], ["In", 0.5, 0.25, 0.1819], ["In", 0.75, 0.0, 0.1819], ["In", 0.5, 0.75, 0.1819], ["In", 0.75, 0.5, 0.1819], ["As", 0.125, 0.125, 0.1364], ["As", 0.375, 0.375, 0.1364], ["As", 0.125, 0.625, 0.1364], ["As", 0.375, 0.875, 0.1364], ["As", 0.625, 0.125, 0.1364], ["As", 0.875, 0.375, 0.1364], ["As", 0.625, 0.625, 0.1364], ["As", 0.875, 0.875, 0.1364], ["In", 0.9962, 0.0051, 0.09], ["In", 0.2455, 0.2553, 0.0887], ["In", 0.0043, 0.4961, 0.0914], ["In", 0.2522, 0.7518, 0.0886], ["In", 0.4933, 0.0056, 0.0918], ["In", 0.7503, 0.2545, 0.0904], ["In", 0.4942, 0.5069, 0.0897], ["In", 0.7474, 0.7534, 0.0911], ["As", 0.1319, 0.3904, 0.041], ["As", 0.368, 0.1239, 0.0446], ["As", 0.1214, 0.8794, 0.0452], ["As", 0.3866, 0.6409, 0.0404], ["As", 0.6229, 0.381, 0.0463], ["As", 0.8745, 0.1335, 0.0421], ["As", 0.6162, 0.8788, 0.0487], ["As", 0.8771, 0.6236, 0.0494], ["In", 0.0159, 0.253, 0.9986], ["In", 0.252, 0.9904, 0.9978], ["In", 0.012, 0.7319, 0.0041], ["In", 0.2633, 0.519, 0.9941], ["In", 0.5013, 0.2451, 0.003], ["In", 0.7208, 0.0189, 0.0054], ["In", 0.5102, 0.7694, 0.9908], ["In", 0.7258, 0.5341, 0.0047], ["O", 0.9237, 0.4784, 0.5822], ["O", 0.7121, 0.0213, 0.5717], ["O", 0.8156, 0.2589, 0.5726], ["O", 0.7345, 0.4476, 0.5322], ["Ga", 0.9715, 0.9789, 0.5686], ["O", 0.5174, 0.1513, 0.7139], ["Ga", 0.1758, 0.491, 0.6911], ["Ga", 0.399, 0.6452, 0.6595], ["Ga", 0.6715, 0.6902, 0.819], ["Ga", 0.4586, 0.2373, 0.8084], ["O", 0.3252, 0.3002, 0.6866], ["O", 0.6767, 0.3029, 0.7178], ["O", 0.8297, 0.6554, 0.8189], ["Ga", 0.3959, 0.1833, 0.5956], ["O", 0.0825, 0.6032, 0.7082], ["Ga", 0.8503, 0.9851, 0.9163], ["Ga", 0.1675, 0.6934, 0.7409], ["Ga", 0.3765, 0.9739, 0.9244], ["Ga", 0.6467, 0.0939, 0.8357], ["O", 0.1518, 0.6662, 0.9803], ["O", 0.1019, 0.0497, 0.5691], ["O", 0.1396, 0.9532, 0.6605], ["O", 0.6705, 0.4043, 0.6109], ["O", 0.5113, 0.9068, 0.5683], ["Ga", 0.8797, 0.4604, 0.9302], ["O", 0.6844, 0.698, 0.9897], ["Ga", 0.8718, 0.2123, 0.8146], ["Ga", 0.8449, 0.0573, 0.7413], ["O", 0.8812, 0.4724, 0.8737], ["O", 0.4493, 0.9094, 0.8819], ["O", 0.4436, 0.5243, 0.6269], ["O", 0.9846, 0.1046, 0.7999], ["Ga", 0.4606, 0.2971, 0.7151], ["O", 0.3309, 0.0319, 0.7014], ["Ga", 0.565, 0.5048, 0.5949], ["O", 0.5693, 0.7615, 0.8484], ["O", 0.2756, 0.6272, 0.7691], ["N", 0.6521, 0.7551, 0.7649], ["Ga", 0.5713, 0.4736, 0.7795], ["Ga", 0.2084, 0.0207, 0.6087], ["O", 0.5724, 0.296, 0.9474], ["Ga", 0.0959, 0.272, 0.8545], ["O", 0.9037, 0.0487, 0.5248], ["Ga", 0.6138, 0.1599, 0.9273], ["Ga", 0.5979, 0.7996, 0.6679], ["N", 0.7165, 0.5074, 0.765], ["O", 0.3221, 0.3143, 0.6043], ["N", 0.9091, 0.9827, 0.619], ["Ga", 0.4618, 0.3933, 0.9374], ["Ga", 0.8926, 0.4696, 0.5259], ["O", 0.2292, 0.5294, 0.9313], ["Ga", 0.9541, 0.6896, 0.6846], ["O", 0.0519, 0.744, 0.7734], ["Ga", 0.2556, 0.451, 0.8872], ["O", 0.9323, 0.3561, 0.7306], ["O", 0.222, 0.7913, 0.7029], ["O", 0.3784, 0.2791, 0.7642], ["O", 0.7362, 0.4993, 0.9429], ["O", 0.9173, 0.3153, 0.9473], ["O", 0.4149, 0.8459, 0.7852], ["Ga", 0.2029, 0.5703, 0.6024], ["Ga", 0.2045, 0.0577, 0.5278], ["O", 0.2679, 0.6738, 0.6339], ["Ga", 0.1632, 0.7959, 0.5494], ["O", 0.4255, 0.066, 0.6315], ["Ga", 0.1553, 0.4189, 0.5336], ["Ga", 0.0971, 0.6124, 0.9328], ["Ga", 0.4106, 0.8985, 0.525], ["O", 0.3958, 0.3996, 0.9852], ["O", 0.3569, 0.1642, 0.8348], ["O", 0.331, 0.5036, 0.8413], ["O", 0.2642, 0.3582, 0.5037], ["O", 0.479, 0.0298, 0.5005], ["O", 0.1159, 0.418, 0.8697], ["Ga", 0.1592, 0.2974, 0.6158], ["O", 0.3424, 0.7242, 0.861], ["N", 0.5356, 0.1843, 0.5719], ["Ga", 0.3521, 0.6404, 0.8182], ["O", 0.8667, 0.6149, 0.6458], ["Ga", 0.2188, 0.9402, 0.7113], ["Ga", 0.0622, 0.1028, 0.752], ["O", 0.1364, 0.1444, 0.9794], ["O", 0.796, 0.096, 0.8374], ["O", 0.5416, 0.705, 0.9314], ["O", 0.4, 0.1201, 0.9277], ["O", 0.4904, 0.4411, 0.7342], ["Ga", 0.1272, 0.0919, 0.9286], ["Ga", 0.7757, 0.7693, 0.9554], ["O", 0.524, 0.4107, 0.5535], ["Ga", 0.7837, 0.1294, 0.5431], ["Ga", 0.2306, 0.2863, 0.7609], ["O", 0.4079, 0.736, 0.5474], ["Ga", 0.9404, 0.2491, 0.6868], ["O", 0.8637, 0.7263, 0.5797], ["O", 0.2217, 0.9761, 0.9342], ["O", 0.4466, 0.2664, 0.4884], ["O", 0.0173, 0.2951, 0.642], ["O", 0.306, 0.084, 0.568], ["Ga", 0.4624, 0.7533, 0.8901], ["Ga", 0.7592, 0.9693, 0.6214], ["O", 0.3976, 0.8913, 0.9699], ["Ga", 0.0386, 0.4023, 0.7673], ["O", 0.9291, 0.7775, 0.9512], ["O", 0.5244, 0.5036, 0.9045], ["O", 0.8454, 0.6235, 0.5103], ["O", 0.5289, 0.8916, 0.7032], ["N", 0.635, 0.6415, 0.579], ["Ga", 0.968, 0.6284, 0.6014], ["Ga", 0.6703, 0.3325, 0.6606], ["O", 0.4498, 0.6827, 0.7116], ["O", 0.4164, 0.529, 0.4956], ["O", 0.4159, 0.8405, 0.4718], ["O", 0.112, 0.956, 0.7504], ["O", 0.8719, 0.6579, 0.731], ["Ga", 0.6471, 0.161, 0.7425], ["O", 0.8003, 0.191, 0.7627], ["O", 0.2694, 0.5141, 0.5576], ["N", 0.0448, 0.6624, 0.8821], ["Ga", 0.987, 0.8661, 0.7507], ["O", 0.6363, 0.6415, 0.4802], ["O", 0.2124, 0.7019, 0.5066], ["O", 0.983, 0.5343, 0.9559], ["O", 0.2102, 0.8642, 0.5975], ["Ga", 0.5007, 0.7903, 0.7464], ["O", 0.8822, 0.3841, 0.4777], ["N", 0.6837, 0.2117, 0.5107], ["O", 0.1002, 0.6495, 0.5734], ["O", 0.0974, 0.3235, 0.5681], ["Ga", 0.8973, 0.9796, 0.828], ["O", 0.0016, 0.5197, 0.7996], ["O", 0.114, 0.3003, 0.8002], ["Ga", 0.665, 0.3208, 0.5587], ["O", 0.7694, 0.1241, 0.919], ["Ga", 0.3319, 0.6233, 0.5248], ["Ga", 0.9354, 0.6466, 0.7805], ["O", 0.0432, 0.7205, 0.6414], ["O", 0.6291, 0.0242, 0.6448], ["O", 0.8251, 0.3576, 0.8058], ["Ga", 0.3419, 0.1981, 0.887], ["Ga", 0.2566, 0.1623, 0.687], ["O", 0.8186, 0.303, 0.6563], ["O", 0.7683, 0.7036, 0.905], ["O", 0.6721, 0.6711, 0.6804], ["Ga", 0.5627, 0.0404, 0.5934], ["O", 0.021, 0.8502, 0.5381], ["Ga", 0.7898, 0.4955, 0.8286], ["O", 0.6614, 0.5581, 0.8491], ["O", 0.3239, 0.525, 0.6905], ["O", 0.5719, 0.1506, 0.8757], ["Ga", 0.1734, 0.7925, 0.6453], ["Ga", 0.7848, 0.3662, 0.7509], ["O", 0.9493, 0.2453, 0.8625], ["Ga", 0.6963, 0.593, 0.5281], ["Ga", 0.4934, 0.885, 0.8288], ["Ga", 0.4916, 0.0324, 0.68], ["O", 0.4841, 0.754, 0.6351], ["O", 0.5199, 0.3269, 0.6627], ["N", 0.161, 0.1891, 0.7283], ["Ga", 0.9225, 0.7527, 0.8923], ["N", 0.9528, 0.0967, 0.7043], ["O", 0.2527, 0.9106, 0.52], ["Ga", 0.9007, 0.3406, 0.6079], ["O", 0.1786, 0.1866, 0.888], ["O", 0.6214, 0.9573, 0.8128], ["O", 0.1717, 0.1205, 0.482], ["Ga", 0.6531, 0.5956, 0.9085], ["O", 0.5969, 0.1035, 0.978], ["N", 0.8639, 0.9272, 0.7758], ["Ga", 0.7077, 0.8997, 0.7704], ["O", 0.9539, 0.8474, 0.6977], ["O", 0.5319, 0.3735, 0.8191], ["O", 0.7027, 0.8269, 0.6287], ["O", 0.7621, 0.9219, 0.9549], ["Ga", 0.9001, 0.7598, 0.5278], ["O", 0.5888, 0.1741, 0.793], ["O", 0.9759, 0.0796, 0.9235], ["Ga", 0.0169, 0.5305, 0.8578], ["Ga", 0.5336, 0.1648, 0.5157], ["Ga", 0.5233, 0.7587, 0.582], ["Ga", 0.9843, 0.9768, 0.6664], ["Ga", 0.8941, 0.2056, 0.9121], ["Ga", 0.3947, 0.5612, 0.7393], ["Ga", 0.4621, 0.4398, 0.8602], ["O", 0.0442, 0.4918, 0.5077], ["Ga", 0.3867, 0.3916, 0.6461], ["O", 0.4789, 0.5971, 0.7882], ["Ga", 0.4092, 0.3889, 0.5186], ["O", 0.1683, 0.4197, 0.7395], ["O", 0.172, 0.4542, 0.6375], ["O", 0.6998, 0.0161, 0.7325], ["N", 0.3705, 0.3486, 0.894], ["O", 0.1983, 0.1559, 0.6365], ["Ga", 0.7522, 0.6852, 0.6186], ["O", 0.8511, 0.8403, 0.4842], ["N", 0.8925, 0.897, 0.8734], ["Ga", 0.7179, 0.6384, 0.7315]]}, "structure_after_r2scan": {"lattice_angstrom": [[12.219, 0.0, 0.0], [0.0, 12.219, 0.0], [0.0, 0.0, 33.585]], "sites_fractional": [["In", 0.9399, 0.978, 0.468], ["In", 0.2759, 0.2231, 0.4614], ["In", 0.0041, 0.4587, 0.4488], ["In", 0.2531, 0.7883, 0.4574], ["In", 0.4898, 0.9654, 0.444], ["In", 0.7492, 0.2775, 0.4616], ["In", 0.5129, 0.5512, 0.4475], ["In", 0.7567, 0.7229, 0.4493], ["As", 0.1481, 0.3511, 0.4094], ["As", 0.3801, 0.1147, 0.4055], ["As", 0.1023, 0.89, 0.4168], ["As", 0.3586, 0.6442, 0.4066], ["As", 0.6182, 0.3859, 0.4124], ["As", 0.8625, 0.129, 0.4163], ["As", 0.6407, 0.862, 0.406], ["As", 0.8911, 0.6074, 0.4072], ["In", 0.9995, 0.2442, 0.3663], ["In", 0.2406, 0.9962, 0.3647], ["In", 0.004, 0.7524, 0.3651], ["In", 0.249, 0.4977, 0.364], ["In", 0.5022, 0.2528, 0.3642], ["In", 0.7548, 0.0054, 0.3639], ["In", 0.4992, 0.75, 0.3618], ["In", 0.7486, 0.4967, 0.3634], ["As", 0.125, 0.125, 0.3183], ["As", 0.375, 0.375, 0.3183], ["As", 0.125, 0.625, 0.3183], ["As", 0.375, 0.875, 0.3183], ["As", 0.625, 0.125, 0.3183], ["As", 0.875, 0.375, 0.3183], ["As", 0.625, 0.625, 0.3183], ["As", 0.875, 0.875, 0.3183], ["In", 0.0, 0.0, 0.2729], ["In", 0.25, 0.25, 0.2729], ["In", 0.0, 0.5, 0.2729], ["In", 0.25, 0.75, 0.2729], ["In", 0.5, 0.0, 0.2729], ["In", 0.75, 0.25, 0.2729], ["In", 0.5, 0.5, 0.2729], ["In", 0.75, 0.75, 0.2729], ["As", 0.125, 0.375, 0.2274], ["As", 0.375, 0.125, 0.2274], ["As", 0.125, 0.875, 0.2274], ["As", 0.375, 0.625, 0.2274], ["As", 0.625, 0.375, 0.2274], ["As", 0.875, 0.125, 0.2274], ["As", 0.625, 0.875, 0.2274], ["As", 0.875, 0.625, 0.2274], ["In", 0.0, 0.25, 0.1819], ["In", 0.25, 0.0, 0.1819], ["In", 0.0, 0.75, 0.1819], ["In", 0.25, 0.5, 0.1819], ["In", 0.5, 0.25, 0.1819], ["In", 0.75, 0.0, 0.1819], ["In", 0.5, 0.75, 0.1819], ["In", 0.75, 0.5, 0.1819], ["As", 0.125, 0.125, 0.1364], ["As", 0.375, 0.375, 0.1364], ["As", 0.125, 0.625, 0.1364], ["As", 0.375, 0.875, 0.1364], ["As", 0.625, 0.125, 0.1364], ["As", 0.875, 0.375, 0.1364], ["As", 0.625, 0.625, 0.1364], ["As", 0.875, 0.875, 0.1364], ["In", 0.9966, 0.004, 0.0901], ["In", 0.246, 0.2541, 0.089], ["In", 0.0041, 0.4958, 0.091], ["In", 0.2517, 0.751, 0.0888], ["In", 0.494, 0.0046, 0.0916], ["In", 0.7526, 0.2513, 0.0906], ["In", 0.4954, 0.505, 0.0896], ["In", 0.7485, 0.7517, 0.0915], ["As", 0.1304, 0.3853, 0.0413], ["As", 0.3672, 0.1223, 0.0451], ["As", 0.1226, 0.8794, 0.0453], ["As", 0.3836, 0.6366, 0.0411], ["As", 0.6255, 0.378, 0.0468], ["As", 0.8739, 0.1282, 0.0418], ["As", 0.6135, 0.8721, 0.0493], ["As", 0.8773, 0.6237, 0.0491], ["In", 0.0157, 0.2463, 0.9989], ["In", 0.2519, 0.9914, 0.9978], ["In", 0.0131, 0.7334, 0.0043], ["In", 0.2609, 0.5121, 0.995], ["In", 0.5037, 0.2416, 0.0047], ["In", 0.7201, 0.0103, 0.0063], ["In", 0.507, 0.7623, 0.9915], ["In", 0.7284, 0.5283, 0.0051], ["O", 0.92, 0.4677, 0.5839], ["O", 0.7089, 0.0101, 0.5729], ["O", 0.8132, 0.2477, 0.5742], ["O", 0.7322, 0.4374, 0.5335], ["Ga", 0.9674, 0.967, 0.5697], ["O", 0.5134, 0.136, 0.715], ["Ga", 0.1699, 0.4783, 0.6913], ["Ga", 0.395, 0.6312, 0.6601], ["Ga", 0.6646, 0.6754, 0.8197], ["Ga", 0.4536, 0.2218, 0.8092], ["O", 0.3209, 0.2839, 0.688], ["O", 0.6716, 0.2886, 0.7188], ["O", 0.8238, 0.6423, 0.8194], ["Ga", 0.3921, 0.1713, 0.5968], ["O", 0.0762, 0.5889, 0.7093], ["Ga", 0.8458, 0.9738, 0.917], ["Ga", 0.1612, 0.6783, 0.742], ["Ga", 0.3688, 0.9602, 0.9243], ["Ga", 0.6415, 0.0789, 0.8373], ["O", 0.1465, 0.6563, 0.9806], ["O", 0.0985, 0.0361, 0.5704], ["O", 0.1349, 0.9384, 0.6623], ["O", 0.6667, 0.3933, 0.6124], ["O", 0.5073, 0.8942, 0.5695], ["Ga", 0.874, 0.4475, 0.9303], ["O", 0.6796, 0.6897, 0.9906], ["Ga", 0.866, 0.1977, 0.8151], ["Ga", 0.8393, 0.0409, 0.7415], ["O", 0.8755, 0.4586, 0.874], ["O", 0.4392, 0.8933, 0.8821], ["O", 0.4417, 0.5108, 0.6283], ["O", 0.9805, 0.0917, 0.8009], ["Ga", 0.4563, 0.2811, 0.7159], ["O", 0.3266, 0.0166, 0.7033], ["Ga", 0.5616, 0.493, 0.5956], ["O", 0.5625, 0.7463, 0.8493], ["O", 0.2691, 0.6106, 0.7699], ["N", 0.6458, 0.7405, 0.7662], ["Ga", 0.5659, 0.4576, 0.7804], ["Ga", 0.2061, 0.0075, 0.6094], ["O", 0.5678, 0.2867, 0.9473], ["Ga", 0.0906, 0.2591, 0.8545], ["O", 0.9003, 0.0381, 0.5263], ["Ga", 0.612, 0.1501, 0.9288], ["Ga", 0.5934, 0.7845, 0.6685], ["N", 0.711, 0.4932, 0.766], ["O", 0.317, 0.3012, 0.6065], ["N", 0.9047, 0.9696, 0.6203], ["Ga", 0.4566, 0.3838, 0.938], ["Ga", 0.8903, 0.459, 0.5272], ["O", 0.2213, 0.5143, 0.9324], ["Ga", 0.9469, 0.6767, 0.6854], ["O", 0.0456, 0.7289, 0.7744], ["Ga", 0.2495, 0.4374, 0.888], ["O", 0.9269, 0.3403, 0.7317], ["O", 0.2154, 0.7768, 0.7046], ["O", 0.3735, 0.2637, 0.7652], ["O", 0.7314, 0.4891, 0.9434], ["O", 0.9135, 0.3034, 0.9478], ["O", 0.41, 0.8288, 0.7861], ["Ga", 0.1982, 0.5581, 0.6032], ["Ga", 0.2008, 0.0462, 0.5289], ["O", 0.2626, 0.6597, 0.6358], ["Ga", 0.1608, 0.7852, 0.5501], ["O", 0.4181, 0.0542, 0.6332], ["Ga", 0.1518, 0.4062, 0.5348], ["Ga", 0.0897, 0.5977, 0.9342], ["Ga", 0.4077, 0.8877, 0.5257], ["O", 0.3954, 0.3954, 0.9866], ["O", 0.3531, 0.1493, 0.8364], ["O", 0.3236, 0.487, 0.8416], ["O", 0.2617, 0.3439, 0.5062], ["O", 0.4773, 0.0194, 0.5024], ["O", 0.1096, 0.4042, 0.8705], ["Ga", 0.155, 0.2835, 0.6169], ["O", 0.3358, 0.7035, 0.8627], ["N", 0.5318, 0.1718, 0.5736], ["Ga", 0.3464, 0.6242, 0.8187], ["O", 0.8599, 0.6047, 0.6463], ["Ga", 0.2138, 0.9256, 0.7127], ["Ga", 0.0571, 0.0885, 0.7528], ["O", 0.1356, 0.137, 0.979], ["O", 0.7911, 0.0818, 0.8386], ["O", 0.5358, 0.6933, 0.9325], ["O", 0.3894, 0.1066, 0.9294], ["O", 0.4851, 0.4255, 0.7352], ["Ga", 0.1224, 0.0799, 0.9286], ["Ga", 0.7702, 0.7594, 0.9557], ["O", 0.5212, 0.3984, 0.5545], ["Ga", 0.7805, 0.1188, 0.5443], ["Ga", 0.226, 0.2732, 0.7607], ["O", 0.4034, 0.7235, 0.5479], ["Ga", 0.9354, 0.2335, 0.6875], ["O", 0.8608, 0.7173, 0.5804], ["O", 0.214, 0.9625, 0.9349], ["O", 0.4449, 0.2554, 0.4893], ["O", 0.0135, 0.2817, 0.6435], ["O", 0.3018, 0.0735, 0.5692], ["Ga", 0.4555, 0.7374, 0.891], ["Ga", 0.7546, 0.9563, 0.6222], ["O", 0.3952, 0.8856, 0.9712], ["Ga", 0.0341, 0.3884, 0.7676], ["O", 0.9235, 0.7661, 0.9516], ["O", 0.5179, 0.4929, 0.9045], ["O", 0.8441, 0.6112, 0.5122], ["O", 0.5238, 0.8768, 0.7037], ["N", 0.631, 0.6296, 0.5795], ["Ga", 0.964, 0.6182, 0.6023], ["Ga", 0.6658, 0.3188, 0.6613], ["O", 0.4413, 0.6682, 0.7127], ["O", 0.4123, 0.5175, 0.4962], ["O", 0.4126, 0.8328, 0.4726], ["O", 0.1063, 0.9419, 0.7515], ["O", 0.8653, 0.6428, 0.7317], ["Ga", 0.6424, 0.1457, 0.7437], ["O", 0.795, 0.1736, 0.7634], ["O", 0.2658, 0.5026, 0.5588], ["N", 0.0373, 0.6474, 0.8836], ["Ga", 0.982, 0.8521, 0.752], ["O", 0.634, 0.6347, 0.4815], ["O", 0.209, 0.6913, 0.5072], ["O", 0.9762, 0.5196, 0.9572], ["O", 0.207, 0.851, 0.599], ["Ga", 0.4952, 0.7759, 0.7467], ["O", 0.8803, 0.3745, 0.4791], ["N", 0.6808, 0.2022, 0.5125], ["O", 0.0968, 0.6398, 0.5747], ["O", 0.0922, 0.3117, 0.5696], ["Ga", 0.8936, 0.9667, 0.8289], ["O", 0.9935, 0.5042, 0.8001], ["O", 0.1105, 0.2874, 0.8005], ["Ga", 0.664, 0.3115, 0.5593], ["O", 0.7656, 0.1136, 0.9202], ["Ga", 0.3268, 0.6109, 0.5253], ["Ga", 0.929, 0.6319, 0.781], ["O", 0.0381, 0.7078, 0.6429], ["O", 0.6235, 0.0114, 0.6456], ["O", 0.8159, 0.3418, 0.8066], ["Ga", 0.3362, 0.1857, 0.8882], ["Ga", 0.2522, 0.1463, 0.6877], ["O", 0.8141, 0.2885, 0.6574], ["O", 0.7617, 0.6927, 0.9056], ["O", 0.663, 0.6556, 0.6822], ["Ga", 0.5591, 0.0279, 0.5939], ["O", 0.0182, 0.8386, 0.5394], ["Ga", 0.7846, 0.4815, 0.8289], ["O", 0.6568, 0.5437, 0.8497], ["O", 0.3195, 0.5074, 0.6909], ["O", 0.5669, 0.1322, 0.878], ["Ga", 0.1687, 0.7791, 0.6464], ["Ga", 0.7794, 0.3527, 0.7515], ["O", 0.9443, 0.232, 0.8628], ["Ga", 0.6942, 0.5825, 0.5285], ["Ga", 0.4877, 0.8706, 0.8296], ["Ga", 0.487, 0.0179, 0.6808], ["O", 0.4795, 0.7401, 0.6357], ["O", 0.5156, 0.3123, 0.6637], ["N", 0.1563, 0.1741, 0.729], ["Ga", 0.9176, 0.7406, 0.8929], ["N", 0.9483, 0.0817, 0.7054], ["O", 0.2499, 0.8996, 0.5216], ["Ga", 0.8991, 0.3292, 0.6089], ["O", 0.1731, 0.1743, 0.8882], ["O", 0.617, 0.9418, 0.8144], ["O", 0.167, 0.11, 0.4835], ["Ga", 0.6473, 0.5835, 0.9088], ["O", 0.5965, 0.0984, 0.9803], ["N", 0.8585, 0.913, 0.777], ["Ga", 0.7021, 0.8847, 0.7715], ["O", 0.9469, 0.8338, 0.6991], ["O", 0.5267, 0.3581, 0.8202], ["O", 0.7, 0.8138, 0.6306], ["O", 0.7575, 0.9118, 0.9557], ["Ga", 0.8981, 0.7484, 0.5281], ["O", 0.5841, 0.1585, 0.7944], ["O", 0.9712, 0.0678, 0.925], ["Ga", 0.0114, 0.5166, 0.8582], ["Ga", 0.5304, 0.155, 0.5173], ["Ga", 0.5182, 0.7456, 0.5824], ["Ga", 0.98, 0.9624, 0.6675], ["Ga", 0.8904, 0.1938, 0.9126], ["Ga", 0.389, 0.5452, 0.7399], ["Ga", 0.4551, 0.4258, 0.8606], ["O", 0.0419, 0.4814, 0.5096], ["Ga", 0.3824, 0.379, 0.6479], ["O", 0.473, 0.5805, 0.789], ["Ga", 0.4075, 0.3775, 0.5189], ["O", 0.1627, 0.4054, 0.7394], ["O", 0.1648, 0.4419, 0.638], ["O", 0.694, 0.0002, 0.7335], ["N", 0.365, 0.3359, 0.8953], ["O", 0.1914, 0.1413, 0.6377], ["Ga", 0.7483, 0.6741, 0.6176], ["O", 0.8486, 0.8307, 0.4854], ["N", 0.8895, 0.8851, 0.8745], ["Ga", 0.7114, 0.6242, 0.7325]]}, "definitions": "The barrier for holes is the channel's valence edge less the insulator's, and that for electrons is the insulator's conduction edge less the channel's. By our own rule, the glass's valence edge passes over one filled level for every 20 anions, which in oxides usually puts it 0.2 to 0.7 eV under the highest, and with nitrogen can put it further. Its conduction edge passes over up to as many empty levels that are spread over fewer than ten atoms.", "run_times": ["r²SCAN and HSE06 on the channel's crystal in our DFT code (8 atoms): 52 s on 16 vCPUs (AMD EPYC).", "melt, quench and vibrations of the glass with PET-MAD, 6 runs (124 atoms): 2,705 to 3,780 s each on 4 vCPUs (AMD EPYC).", "r²SCAN relaxation of the glass in our DFT code, 6 runs (124 atoms): 162 to 2,187 s each on 16 vCPUs (AMD EPYC, Intel Xeon).", "levels of the glass in our DFT code, once with HSE06 and twice with dielectric-dependent PBE0, 6 runs (124 atoms): 413 to 1,172 s each on 16 vCPUs (AMD EPYC, Intel Xeon).", "melt and quench of the insulator on the channel with PET-MAD, 10 runs (284 atoms): 1,095 to 2,236 s each on 16 vCPUs (AMD EPYC, Intel Xeon).", "r²SCAN relaxation of the stack in our DFT code, 10 runs (284 atoms): 265 to 1,546 s each on 16 vCPUs (AMD EPYC, Intel Xeon)."]}